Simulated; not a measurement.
{"formula": "Ir2Si", "space_group": "Pnma", "property": "lattice thermal conductivity", "of": {"temperature_K": 600}, "method": {"name": "the phonons' Boltzmann equation with three-phonon, four-phonon and isotope scattering but none by electrons, and wave-like tunnelling between branches, on forces from r²SCAN", "program": "The DFT code, phono3py 4.13 and FourPhonon 1.3, with our own scripts for the force constants", "known_error": "In our test on six metals, against the lattice's part in published calculations that have the electrons' scattering, three came within 15% and three were about 2 to 4 times too high, and four carbides and nitrides that we checked for their high values were 4 to 9 times too high."}, "notes": ["The conductivity is a mean over directions, for the perfect lattice as it is at 0 K, whether or not that survives to this temperature.", "The force constants were fitted to the forces in 118 randomly displaced supercells, without the long-range forces of Born charges, which need a gap.", "In r²SCAN the crystal has no gap, or one of under 0.1 eV. Heat that electrons carry, which is most of a good metal's, is left out, and so is their scattering of phonons. In our test, InAs, InSb and black phosphorus, whose calculated gaps are under 0.1 eV, came within 13% of their measured conductivities. Cu, TiC and θ-TaN came within 15% of the lattice's part in published calculations that have that scattering, but W was 4 times as high. Al was about 2 to 3.5 times as high as published even without it. TiN, HfN, TaC and NbC, which were checked for their high values, were 4 to 9 times as high as published lattice parts.", "The strongest bonds set the cubic forces' share, which says little of a loosely held atom.", "The carriers' medians are weighted by the heat that each mode carries, and that of the free path needn't be the product of the other two. These medians follow whichever modes still carry the heat, so more scattering can raise them.", "Branches are counted from the lowest at each wavevector.", "The phonons' mesh has 693 wavevectors, and a listed mode's share of the heat is that of all its equivalent wavevectors together. The modes nearest Γ also stand for the longer waves that the mesh misses, so their shares, and those of the lowest frequencies, depend on the mesh.", "Tunnelling between branches is in the conductivity, and is left out of the shares of the heat and of the medians.", "The grains' walls are taken to scatter every phonon. The values by axis within one grain have the bulk crystal's tunnelling.", "An element's sites are numbered in the order in which the structure lists them.", "The heat capacity and the diffusivity too are the vibrations' alone.", "The supercells' electrons are smeared by 0.2 eV, which weakens any anomaly that comes from the Fermi surface.", "Wavevectors q are in the reciprocal axes of the conventional cell.", "The values leave out spin–orbit coupling.", "The remaining notes are on the crystal's structure and ground state.", "A real form can lie above another if it is made at high pressure or temperature. DFT can also misrank two forms, as r²SCAN puts rutile above anatase, and hcp Co above bcc."], "caution": "The crystal's structure or ground state is in some doubt; see the notes after the results.", "values": {"conductivity_W_per_m_K": 2.8, "conductivity_by_axis_W_per_m_K": {"a": 2.9, "b": 3.7, "c": 2.0}, "isotopically_pure_conductivity_W_per_m_K": 2.9, "conductivity_in_100_nm_grains_W_per_m_K": 2.4, "conductivity_by_axis_within_one_100_nm_grain_W_per_m_K": {"a": 2.4, "b": 3.1, "c": 1.6}, "frequency_below_which_heat_is_carried_in_100_nm_grains_cm-1": {"50%": 83, "90%": 152}, "percent_of_heat_by_the_lowest_three_branches_in_100_nm_grains": 47, "lattice_thermal_diffusivity_mm2_per_s": 0.95, "isochoric_heat_capacity_MJ_per_m3_K": 3.01, "heat_carriers": {"median_free_path_nm": 7.3, "median_speed_km_per_s": 2.0, "median_lifetime_ps": 4.4, "percent_of_heat_capacity_that_carries_half_the_heat": 2.1}, "frequency_below_which_heat_is_carried_cm-1": {"50%": 68, "90%": 149}, "percent_of_heat_by_frequency_cm-1": {"0 to 40": 25, "40 to 60": 17, "60 to 80": 14, "80 to 100": 9, "100 to 120": 9, "120 to 140": 11, "140 to 160": 9, "160 to 180": 3, "over 180": 2}, "percent_of_heat_by_branch": {"1": 17, "2": 14, "3": 24, "4": 4, "5": 3, "6": 2, "7 to 36": 36}, "modes_that_carry_the_most_heat": [{"branch": 3, "at": "q = (0, 1/11, 0)", "equivalent_wavevectors": 2, "frequency_cm-1": 39, "speed_km_per_s": 4.9, "lifetime_ps": 30, "percent_of_heat": 4.2}, {"branch": 3, "at": "q = (1/9, 0, 0)", "equivalent_wavevectors": 2, "frequency_cm-1": 34, "speed_km_per_s": 4.7, "lifetime_ps": 29, "percent_of_heat": 3.4}, {"branch": 3, "at": "q = (0, 0, 1/7)", "equivalent_wavevectors": 2, "frequency_cm-1": 29, "speed_km_per_s": 4.5, "lifetime_ps": 36, "percent_of_heat": 3.2}, {"branch": 3, "at": "q = (1/9, 1/11, 1/7)", "equivalent_wavevectors": 8, "frequency_cm-1": 61, "speed_km_per_s": 4.5, "lifetime_ps": 6.7, "percent_of_heat": 2.2}, {"branch": 3, "at": "q = (1/9, 1/11, 0)", "equivalent_wavevectors": 4, "frequency_cm-1": 54, "speed_km_per_s": 4.8, "lifetime_ps": 9.5, "percent_of_heat": 2.1}, {"branch": 3, "at": "q = (1/9, 0, 1/7)", "equivalent_wavevectors": 4, "frequency_cm-1": 47, "speed_km_per_s": 4.7, "lifetime_ps": 10, "percent_of_heat": 1.9}, {"branch": 3, "at": "q = (0, 1/11, 1/7)", "equivalent_wavevectors": 4, "frequency_cm-1": 49, "speed_km_per_s": 4.7, "lifetime_ps": 9.0, "percent_of_heat": 1.8}, {"branch": 2, "at": "q = (1/9, 1/11, 1/7)", "equivalent_wavevectors": 8, "frequency_cm-1": 31, "speed_km_per_s": 2.4, "lifetime_ps": 13, "percent_of_heat": 1.3}], "heat_capacity_weighted_anharmonic_linewidth_percent_of_frequency": 3.4, "cubic_forces_at_classical_thermal_displacements_percent_of_harmonic": 24, "four_phonon_percent_of_heat_carrying_phonons_scattering": 11, "tunnelling_percent_of_conductivity": 8}, "structure": {"cell": {"a": 5.281, "b": 3.985, "c": 7.669}, "sites": [["Ir", "4c", 0.0232, 0.25, 0.2], ["Ir", "4c", 0.1603, 0.25, 0.574], ["Si", "4c", 0.2063, 0.25, 0.8989]], "relaxed_in": "r²SCAN", "starting_structure": "a calculated one from the Materials Project"}, "ground_state": {"method": "r²SCAN", "program": "dft", "energy_above_hull_meV_per_atom": 75, "magnetic_order": "none"}, "notes_on_the_results": {"notes": ["The conductivity would be 13% higher without four-phonon scattering, and 1% lower in the relaxation-time approximation.", "Our own correction for the longest sound waves, which phono3py's mesh samples poorly, gives 10% of the conductivity.", "Tunnelling isn't calculated again for the mean values without four-phonon scattering, with one isotope of each element and in grains, but is held at 0.23 W/(m K).", "By the fitted force constants, the lowest optical mode at Γ is 95 cm⁻¹, moving the atoms mostly along b, with 95% of its kinetic energy on Ir (65% on Ir2 and 30% on Ir1); and the lowest mode of the waves that double the cell, at q = (0, 0, 1/2), is 56 cm⁻¹, moving the atoms mostly along a, with 95% of its kinetic energy on Ir (49% on Ir1 and 46% on Ir2).", "A separate calculation of its harmonic spectrum, by frozen waves, found no imaginary mode at its own wavevectors.", "The remaining notes are on the crystal's structure and ground state.", "Another structure of this formula, one from Alexandria in space group Fm-3m, lies 43 meV per atom below the crystal."]}, "run_times": {"this_property": ["Drawing of randomly displaced supercells: 2 s on 4 vCPUs (AMD EPYC).", "r²SCAN single point, 122 runs: from 16 s (36 atoms, 36 k-points) to 83 s (60 atoms, 4×4×4 k-mesh) on 16 vCPUs (AMD EPYC), summing to 70 min.", "phono3py and FourPhonon, phonon Boltzmann transport with three-phonon scattering and randomly sampled four-phonon processes, after a fit of force constants to given forces (12 atoms, 693 three-phonon q-points): 2.6 min on 16 vCPUs (AMD EPYC).", "Together these used 19 vCPU-hours."]}}